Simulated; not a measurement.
{"material": "amorphous Ni₅₄Pt₂₈Al₁₈", "nominal_atomic_percent": {"Al": 18.0, "Ni": 54.0, "Pt": 28.0}, "how_its_cells_were_made": "The learned potential PET-MAD-S 1.6 cooled 6 melts of about 100 atoms (starting temperature 1800 to 2200 K) at 19 to 200 K/ps, with its pressure corrected to DFT's, to 45% of their starting temperature, and then to 300 K in a few ps. VASP, in r²SCAN at one k-point, without spin, then relaxed each glass's atoms and volume at 0 K. So fast a quench leaves more disorder than a real glass has, and the composition may really crystallise or unmix.", "cell": "Number 6 of 6. One cell's values scatter about the glass's.", "atoms_in_the_cell": {"Al": 18, "Ni": 54, "Pt": 28}, "structure": {"method": "A learned potential's quench, relaxed in r²SCAN by VASP.", "cubic_cell_side_angstrom": 10.798, "positions_angstrom": {"Al": [[8.88, 7.21, 4.39], [4.48, 9.96, 5.27], [9.72, 1.15, 6.57], [4.66, 7.79, 8.85], [3.34, 1.26, 0.61], [4.26, 5.32, 5.59], [0.54, 4.48, 10.18], [7.73, 7.98, 8.96], [5.34, 7.46, 0.88], [9.09, 5.56, 1.47], [2.41, 5.13, 3.2], [4.48, 4.18, 8.2], [8.49, 1.79, 8.94], [8.03, 4.43, 4.33], [8.73, 5.31, 8.18], [1.09, 8.34, 0.61], [5.05, 2.18, 4.54], [2.64, 9.7, 2.97]], "Ni": [[9.86, 7.74, 2.05], [0.5, 9.61, 7.55], [2.99, 1.09, 4.95], [4.85, 7.6, 6.28], [4.89, 9.04, 2.76], [10.13, 9.18, 9.81], [6.72, 6.12, 5.25], [7.78, 7.86, 6.58], [4.31, 0.59, 2.87], [3.71, 2.09, 8.99], [9.92, 2.83, 4.7], [3.26, 3.13, 6.26], [9.82, 7.65, 7.7], [9.54, 9.97, 1.22], [8.06, 10.72, 10.42], [10.53, 1.51, 2.66], [9.16, 0.53, 4.2], [5.16, 5.43, 10.15], [2.86, 4.23, 0.06], [1.83, 9.95, 9.42], [7.4, 5.98, 10.32], [2.06, 3.85, 8.23], [10.63, 0.65, 8.88], [2.96, 8.9, 7.5], [6.47, 0.14, 3.58], [7.52, 2.1, 4.63], [6.24, 2.39, 2.45], [1.57, 3.01, 4.12], [0.44, 5.57, 7.95], [8.47, 9.31, 3.31], [2.93, 7.31, 4.93], [8.18, 8.09, 0.46], [1.04, 7.49, 6.47], [8.91, 4.05, 10.41], [8.1, 0.82, 2.02], [1.22, 7.71, 8.95], [6.9, 9.5, 1.69], [5.67, 4.45, 3.64], [8.58, 3.33, 6.71], [7.16, 1.46, 7.04], [5.76, 0.59, 0.91], [6.06, 1.12, 9.24], [10.37, 3.18, 8.4], [2.0, 1.16, 2.79], [7.56, 10.48, 5.62], [4.52, 5.31, 1.65], [4.06, 10.51, 8.95], [4.91, 6.7, 3.71], [0.77, 2.87, 6.41], [7.39, 2.28, 0.25], [10.63, 4.7, 3.43], [1.14, 3.21, 1.62], [0.62, 0.89, 4.93], [6.8, 4.51, 1.34]], "Pt": [[8.77, 3.25, 2.34], [2.01, 0.87, 7.41], [6.06, 3.71, 6.16], [3.56, 9.54, 0.52], [0.84, 5.89, 1.36], [3.64, 3.08, 2.51], [1.49, 2.16, 9.98], [3.04, 6.74, 10.47], [9.76, 5.46, 5.85], [0.23, 9.74, 3.19], [7.2, 6.79, 2.55], [1.06, 0.03, 0.8], [0.59, 7.12, 4.0], [8.61, 10.16, 7.93], [1.96, 9.61, 5.36], [4.72, 1.17, 6.89], [9.87, 1.77, 0.25], [6.86, 3.66, 8.86], [1.71, 5.07, 5.6], [5.94, 9.6, 7.42], [6.44, 8.56, 4.59], [3.03, 6.24, 7.72], [9.84, 9.21, 5.58], [5.06, 3.01, 0.13], [2.98, 7.37, 2.29], [9.93, 6.6, 10.01], [6.03, 9.35, 10.17], [6.3, 6.15, 7.84]]}}, "density": {"method": "The volume that VASP's r²SCAN gave after the learned potential's quench.", "known_error": "Against 31 measured amorphous metals it was 3% high on average, and its root-mean-square error in a change was 9%.", "g_per_cm3": 12.0}, "resistivity": {"method": "Calculated by the Kubo–Greenwood formula, in r²SCAN without spin, by our plane-wave PAW DFT code, at 500 eV on a shifted 3×3×3 mesh. The formula's delta function is broadened to a half-width of 0.1 eV at 1/e of its height. The conductivity is averaged over the axes. The structure is VASP's relaxed one, with no thermal motion, so the temperature enters only by the Fermi function. Spin–orbit coupling, localisation beyond the cell, and a real sample's impurities, voids and surfaces are left out.", "known_error": "It narrowly missed our bar on 93 measured amorphous metals with under 40% of Mn, Fe and Co. It was about 10% low on average, and the root-mean-square error of the logarithm was 26% (32% among films), against 53% for one constant. By a split made afterwards, the 71 that are based on transition metals give 21% against 28%, with 83% of clearly different pairs in the right order, where our bar is 85%. All ten that measure over 300 µΩ cm came out at 0.4 to 0.7 of that. Only one of the 93 held nitrogen, and none was a boride or phosphide of an early transition metal.", "cautions": ["Some of these results are doubtful; see the notes after them."], "at_300_k_microohm_cm": 93.8, "at_other_broadenings_microohm_cm": {"0.05 eV": 91.7, "0.2 eV": 101.0, "0.4 eV": 116.0}, "notes_on_the_results": {"cautions": ["Among the 16 checked alloys that were calculated at under 100 µΩ cm, one constant did nearly as well as this method (27% against 24%), and so good a conductor can need a larger cell."]}}, "density_of_states": {"method": "Our sums over the same levels, in r²SCAN without spin, by our plane-wave PAW DFT code, each broadened by exp(−x²/s²) with s = 0.15 eV, and counting both spins.", "known_error": "It wasn't checked against measurements. A measured Sommerfeld coefficient is larger than the bare one, by the electrons' coupling to vibrations and spins.", "at_the_fermi_level_per_ev_and_atom": 1.2}, "run_times": ["r²SCAN ground state and Kubo–Greenwood sums in our DFT code (100 atoms): 246 s on 16 vCPUs (AMD EPYC)."]}